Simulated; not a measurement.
{"formula": "RbHgPdCl5", "space_group": "C2/c", "property": "Bader charges", "method": {"name": "r²SCAN+rVV10, with Bader's analysis of the density", "program": "our DFT code", "known_error": "In our tests on over 100 crystals, our DFT code's and VASP's mean charges of an element differed by 0.01 e in the median, and by about 0.3 e at most, in perchlorates, where our DFT code's match a calculation with all the electrons."}, "notes": ["Sites are numbered by element in the order of the structure's list, and are given only where an element's atoms differ by 0.05 e or more.", "A Bader charge is not an oxidation state: in a salt it's usually smaller, and in an alloy it also counts how the atoms share the space.", "Our own script averages the atoms' charges, and gives any maximum of the density on a bond between two like atoms of a non-metal or metalloid to those atoms.", "The values leave out spin–orbit coupling."], "caution": "The crystal's structure or ground state is in some doubt; see the notes after the results.", "structure": {"cell": {"a": 9.367, "b": 11.573, "c": 8.537, "beta": 104.09}, "sites": [["Rb", "4e", 0, 0.3613, 0.25], ["Hg", "4e", 0, 0.6883, 0.25], ["Pd", "4a", 0, 0, 0], ["Cl", "4e", 0, 0.0787, 0.25], ["Cl", "8f", 0.1352, 0.1624, 0.6048], ["Cl", "8f", 0.1744, 0.4066, 0.9678]], "relaxed_in": "r²SCAN+rVV10", "starting_structure": "a calculated one from the Alexandria database"}, "values": {"mean_charges_e": {"Rb": 0.87, "Hg": 0.85, "Pd": 0.75, "Cl": -0.49}, "charges_of_unlike_sites_e": {"Cl1": -0.4, "Cl2": -0.48, "Cl3": -0.56}, "mean_basin_volumes_Å3": {"Rb": 27.6, "Hg": 24.9, "Pd": 17.6, "Cl": 30.5}}, "ground_state": {"method": "r²SCAN+rVV10", "program": "our DFT code", "energy_above_hull_meV_per_atom": 85, "magnetic_order": "none"}, "notes_on_the_results": {"notes": ["The remaining notes are on the crystal's structure and ground state.", "In our tests on compounds of Rh, Ir, Pd, Pt or Au with oxygen or a halogen, so narrow a gap in r²SCAN+rVV10 was typically 45 to 65% narrower than HSE06's, which may itself be too wide."]}, "run_times": {"this_property": ["Our DFT code, r²SCAN+rVV10 single point with Bader charges (16 atoms, 100 k-points): 22 s on 16 vCPUs (Intel Xeon)."]}}